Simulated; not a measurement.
{"formula": "Na4Sn4(C2O4)3F6", "space_group": "P-1", "property": "relaxed structure and formation energy", "method": {"name": "r²SCAN", "program": "dft", "known_error": "On oxides and halides in our tests, it missed measured formation enthalpies by 0.07 eV per atom and volumes by 1% on average. Its competing phases and elements may have used any of our builds. Put on one zero, their energies agreed within 0.13 meV per atom in nine of ten, but about one magnetic run in fifty ended in another state."}, "notes": ["The values with spin–orbit coupling rest on a further run, with no atom moved. All the others leave it out.", "The hull is built from a list of measured and predicted phases of these elements, in the same method. Most of those were relaxed by a learned potential and then loosely by DFT, which in a few left the potential's cell as it was.", "A label such as Na1 counts that element's sites, in the structure's order.", "Our list of phases has no other structure of this formula, so none was compared.", "The gap in r²SCAN is typically 20 to 30% too narrow, by our tests."], "structure": {"cell": {"a": 5.979, "b": 8.754, "c": 9.195, "alpha": 68.66, "beta": 81.16, "gamma": 83.06}, "sites": [["Na", "2i", 0.1471, 0.2584, 0.129], ["Na", "2i", 0.2815, 0.9498, 0.9295], ["Sn", "2i", 0.1512, 0.4276, 0.6889], ["Sn", "2i", 0.1723, 0.8586, 0.3695], ["C", "2i", 0.4041, 0.5023, 0.2209], ["C", "2i", 0.4038, 0.6038, 0.8393], ["C", "2i", 0.4164, 0.0774, 0.483], ["O", "2i", 0.2057, 0.4792, 0.2104], ["O", "2i", 0.2019, 0.578, 0.8286], ["O", "2i", 0.2483, 0.0791, 0.4133], ["O", "2i", 0.4575, 0.1897, 0.5252], ["O", "2i", 0.4639, 0.6026, 0.274], ["O", "2i", 0.4548, 0.7025, 0.8941], ["F", "2i", 0.0663, 0.9588, 0.7512], ["F", "2i", 0.1108, 0.2253, 0.8946], ["F", "2i", 0.3644, 0.9645, 0.1568]], "relaxed_in": "r²SCAN", "before_relaxation": {"source": "a measured one from the Crystallography Open Database", "space_group": "P-1", "cell": {"a": 6.028, "b": 8.792, "c": 9.119, "alpha": 69.49, "beta": 81.51, "gamma": 83.02}, "sites": [["Na", "2i", 0.1397, 0.2643, 0.124], ["Na", "2i", 0.2913, 0.9556, 0.9217], ["Sn", "2i", 0.1673, 0.4309, 0.6798], ["Sn", "2i", 0.1691, 0.8616, 0.3662], ["C", "2i", 0.3974, 0.4972, 0.2296], ["C", "2i", 0.4118, 0.6055, 0.8352], ["C", "2i", 0.414, 0.0761, 0.4861], ["O", "2i", 0.2009, 0.4775, 0.2153], ["O", "2i", 0.2124, 0.5788, 0.8235], ["O", "2i", 0.2467, 0.0761, 0.417], ["O", "2i", 0.4532, 0.1848, 0.5324], ["O", "2i", 0.4567, 0.5911, 0.2904], ["O", "2i", 0.46, 0.7024, 0.8919], ["F", "2i", 0.0601, 0.9566, 0.7572], ["F", "2i", 0.1316, 0.2346, 0.8827], ["F", "2i", 0.3612, 0.9589, 0.157]]}}, "values": {"formation_energy_eV_per_atom": -1.786, "energy_above_hull_meV_per_atom": 114, "cohesive_energy_eV_per_atom": 4.99, "band_gap_eV": 2.55, "gap_is_direct": true, "least_direct_gap_eV": 2.55, "density_g_per_cm3": 3.55, "volume_Å3_per_atom": 13.81, "magnetic_order": "none", "formation_energy_with_spin_orbit_eV_per_atom": -1.782, "band_gap_with_spin_orbit_eV": 2.55, "least_direct_gap_with_spin_orbit_eV": 2.55, "dimensions_of_bonding": 3, "is_polar": false, "nearest_neighbours_Å": {"C–O": 1.23, "Sn–F": 2.06, "Na–F": 2.21}, "neighbours": {"Na1": "3 F (1 at 2.26, 1 at 2.32 and 1 at 2.68 Å) and 5 O (4 at 2.39 to 2.63 and 1 at 3.14 Å) [1 more O at 3.61 Å]", "Na2": "5 F (4 at 2.21 to 2.43 and 1 at 2.89 Å) and 1 O at 2.39 Å", "Sn1": "1 F at 2.07 Å and 3 O (1 at 2.22, 1 at 2.35 and 1 at 2.37 Å) [SnFO₃, all to one side, with angles of 71 to 141°]", "Sn2": "2 F at 2.06 and 2.11 Å and 2 O at 2.22 and 2.48 Å [SnF₂O₂, all to one side, with angles of 70 to 144°; 1 more O at 2.97 Å]", "C1, C2 and C3": "2 O at 1.23 to 1.28 Å (125 to 127° apart) and 1 C at 1.55 Å", "O1 and O3": "1 C at 1.25 to 1.27 Å, 1 Sn at 2.22 to 2.37 Å and 1 Na at 2.39 to 2.63 Å", "O2": "1 C at 1.28 Å, 1 Sn at 2.22 Å and 2 Na at 2.45 and 3.14 Å", "O4 and O5": "1 C at 1.24 to 1.26 Å and 1 Sn at 2.35 to 2.48 Å (C–O–Sn 113 to 115°)", "O6": "1 C at 1.23 Å and 2 Na at 2.39 and 2.41 Å", "F1": "1 Sn at 2.11 Å and 2 Na at 2.21 and 2.26 Å", "F2 and F3": "1 Sn at 2.06 to 2.07 Å and 3 Na (2 at 2.26 to 2.43 and 1 at 2.68 to 2.89 Å)"}, "shortest_distances_of_other_pairs_Å": {"Na–C": 3.17, "Na–Sn": 3.39, "Na–Na": 3.42, "Sn–Sn": 3.57}, "lowest_mixture_of_other_formulas": [{"formula": "SnO2", "space_group": "P4_2/mnm", "share_of_atoms": 0.281, "formation_energy_eV_per_atom": -1.869, "structure_is_from": "the Materials Project"}, {"formula": "Na2C2O5", "space_group": "P-1", "share_of_atoms": 0.281, "formation_energy_eV_per_atom": -1.72, "structure_is_from": "our own calculations"}, {"formula": "Na2SnF6", "space_group": "P4_2/mnm", "share_of_atoms": 0.281, "formation_energy_eV_per_atom": -2.939, "structure_is_from": "the Materials Project"}, {"formula": "C", "share_of_atoms": 0.109}, {"formula": "CO2", "space_group": "Pa-3", "share_of_atoms": 0.047, "formation_energy_eV_per_atom": -1.365, "structure_is_from": "the Materials Project"}], "energy_above_that_mixture_meV_per_atom": 114}, "measured": ["Measured at an unlisted temperature: a = 6.028 Å, b = 8.792 Å, c = 9.119 Å, α = 69.49°, β = 81.51° and γ = 83.02° (Salami et al., Acta Crystallographica E, 2001; COD 2200089). The relaxed volume is 1.0% smaller. In the measured cell, the relaxed fractional coordinates put every atom within 0.17 Å of its measured place.", "Measured: volume 13.95 Å³/atom (293 K, diffraction).", "Measured: volume 14.02 Å³/atom (302 K, diffraction)."], "notes_on_the_results": {"notes": ["DFT reaches this structure both by itself and after a learned potential has taken the relaxation's first steps. No distortion of lower symmetry was looked for, except any that an order of spins or orbitals brings, so the crystal may be unstable against one.", "Through its 5 O and 3 F, Na1 shares a face with 1 Sn, and edges with 4 Na and 2 Sn. Through its 1 O and 5 F, Na2 shares edges with 5 Na, and corners with 5 Sn. Through its 3 O and 1 F, Sn1 shares edges with 2 Na, and corners with 2 Na. Through its 2 O and 2 F, Sn2 shares a face with 1 Na, and corners with 3 Na. That count leaves out C.", "The formation energy is relative to bcc Na, grey Sn, graphite, O₂ molecules and F₂ molecules.", "The relaxed crystal is itself among the listed phases, one from the Materials Project, and the Materials Project or the COD lists a sample in its space group.", "No moments survive from a start with parallel spins.", "The band gap is direct, at the zone-boundary point k = (0, 0.5, 0.5). The conduction bands are as low at the zone-boundary point k = (0.5, 0, 0.5), to within 0.01 eV. Here k is in the reciprocal axes of the conventional cell."]}, "run_times": {"relaxation_and_ground_state": ["The learned potential PET-MAD, first guess at the structure, which DFT may not use (32 atoms): 18 s on 4 vCPUs (AMD EPYC).", "r²SCAN single point, 3 runs (32 atoms): from 11 s to 18 s (both of those: 24 k-points, spin-polarised) on 16 vCPUs (AMD EPYC), summing to 46 s.", "r²SCAN single point (32 atoms, 18 k-points): 9 s on 4 vCPUs (AMD EPYC).", "r²SCAN relaxation, 2 runs (32 atoms): 9 s (18 k-points, 7 steps) and 19 s (24 k-points, 10 steps) on 16 vCPUs (AMD EPYC).", "r²SCAN single point with band energies, 3 runs (32 atoms, 24 k-points): from 18 s (bands at 90 k-points) to 20 s (bands at 76 k-points) on 16 vCPUs (AMD EPYC), summing to 57 s.", "r²SCAN+SOC single point with band energies (32 atoms, 18 k-points, bands at 12 k-points): 21 s on 16 vCPUs (AMD EPYC).", "Together these used 42 vCPU-minutes."]}}